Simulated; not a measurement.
{"formula": "La3InTe6", "space_group": "Cmc2_1", "property": "orbital make-up of the electronic states", "method": {"name": "r²SCAN+rVV10, with Löwdin's projections of the states", "program": "our DFT code", "known_error": "In our tests on 61 crystals, our DFT code and VASP agreed within 0.05 eV on a centre and 1 point on a share nine times in ten, but another choice of orbitals often changes a share by 10 to 60% of itself, and typically moves a centre by 0.1 eV, or by 0.3 for an early metal's d and 0.7 for a metal's p."}, "notes": ["Our DFT code projects the states on free atoms' orbitals, made orthogonal by Löwdin's method, and our own script averages over energy, so counts and shares are approximate.", "A shell's centre is the mean energy of the middle 80% of its filled states, over all its element's atoms, and its marks are the means around their 10% and 90% points. Its count includes its share of the bonds, so a formally empty shell has one too.", "Energies are from the valence-band top, and states are counted down to −12 eV, or −17 for La 5d, In 5s, In 5p, Te 5s and Te 5p. A shell may have gaps between its marks, so its centre is a mean and needn't be a level. Weight in a distant band can pull a mark far out, and the centre too.", "The shares of the highest filled and the lowest empty state are means over any states that are degenerate with them. Those within 0.3 eV can differ, since a flatter band nearby can outweigh that state.", "The rest of the states lies in shells that aren't named, such as most elements' outer s, or in no orbital, as between the atoms. Most metals' empty p shells aren't projected on, so their neighbours' counts and shares take in part of that weight.", "The d shell of La is wide enough to take in part of the neighbours' states, so its weight in the filled states can be too high.", "The f shell of La is empty in the free atom, so its count is mixed in from other states, and its weight in the filled states depends much on the projection.", "r²SCAN puts the empty f levels of La too low, so their share of the lowest empty states can be too high.", "These states are calculated without spin–orbit coupling, which would split In 5p and Te 5p.", "The remaining notes are on the crystal's structure and ground state.", "Without spin–orbit coupling, a narrow gap in r²SCAN+rVV10 of a compound of Sb, Te, Hg or Tl can be too wide as well as too narrow.", "With spin–orbit coupling a gap in r²SCAN+rVV10 is usually too narrow, so it needn't be nearer the real one than the gap without."], "caution": "The crystal's structure or ground state is in some doubt; see the notes after the results.", "values": {"filled_shells": {"La 5d": {"electrons_per_atom": 1.8, "centre_eV": null, "lower_mark_eV": null, "upper_mark_eV": -0.8}, "La 4f": {"electrons_per_atom": 0.2, "centre_eV": -1.13, "lower_mark_eV": -3.6, "upper_mark_eV": -0.3}, "In 5s": {"electrons_per_atom": 1.1, "centre_eV": -5.96, "lower_mark_eV": -10.9, "upper_mark_eV": -4.0}, "In 5p": {"electrons_per_atom": 1.7, "centre_eV": null, "lower_mark_eV": null, "upper_mark_eV": -1.3}, "Te 5s": {"electrons_per_atom": 1.7, "centre_eV": -10.28, "lower_mark_eV": -11.0, "upper_mark_eV": -9.1}, "Te 5p": {"electrons_per_atom": 4.5, "centre_eV": -1.83, "lower_mark_eV": -3.5, "upper_mark_eV": -0.6}}, "shares_within_0.3_eV_of_the_valence_band_top_percent": {"Te 5p": 84, "La 5d": 8, "La 4f": 5, "the rest": 2}, "shares_within_0.3_eV_of_the_conduction_band_bottom_percent": {"La 5d": 42, "In 5s": 20, "Te 5p": 20, "La 4f": 8, "In 5p": 2, "Te 5s": 2, "the rest": 5}, "shares_of_the_highest_filled_state_percent": {"Te 5p": 87, "La 4f": 8, "La 5d": 3, "the rest": 2}, "shares_of_the_lowest_empty_state_percent": {"La 5d": 38, "In 5s": 26, "Te 5p": 23, "La 4f": 5, "Te 5s": 2, "In 5p": 1, "the rest": 5}}, "structure": {"cell": {"a": 12.537, "b": 15.445, "c": 7.562}, "sites": [["La", "4a", 0, 0.0958, 0], ["La", "8b", 0.1821, 0.4036, 0.1065], ["In", "4a", 0, 0.2958, 0.6412], ["Te", "4a", 0, 0.2768, 0.2763], ["Te", "4a", 0, 0.4641, 0.7958], ["Te", "8b", 0.1628, 0.0369, 0.3014], ["Te", "8b", 0.1744, 0.2316, 0.8321]], "relaxed_in": "r²SCAN+rVV10", "starting_structure": "a calculated one from the Alexandria database"}, "ground_state": {"method": "r²SCAN+rVV10", "program": "our DFT code", "energy_above_hull_meV_per_atom": 40, "magnetic_order": "none"}, "notes_on_the_results": {"notes": ["Part of La 5d lies far down, among the s bands, which pull its lower mark down to −8.7 eV, and can pull its centre too, which comes out at −2.46 eV, so neither is given as a value.", "Part of In 5p lies far down, among the s bands, which pull its lower mark down to −10.5 eV, and can pull its centre too, which comes out at −4.38 eV, so neither is given as a value.", "The remaining notes are on the crystal's structure and ground state.", "The ground state's band edges weren't searched for again with spin–orbit coupling, so its gap with that may be too wide."]}, "run_times": {"this_property": ["Our DFT code, r²SCAN+rVV10 single point with density of states (20 atoms, 36 k-points, 288-point k-mesh for the density of states): 3.0 min on 16 vCPUs (AMD EPYC)."]}}